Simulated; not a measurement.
{"material": "perovskite SrHfO₃ with 2 K for Sr and 1 O vacancy in 8 formula units, in the lowest arrangement found, stress-free", "wanted": "its permittivity, soft modes and gap, as a capacitor's dielectric", "series": ["perovskite SrMO₃ with 2 K for Sr and 1 O vacancy in 8 formula units, in the lowest arrangement found, stress-free: M changes", "perovskite SrHfO₃ with 2 M for Sr and 1 O vacancy in 8 formula units, in the lowest arrangement found, stress-free: M changes", "perovskite AHfO₃ with 2 K for A and 1 O vacancy in 8 formula units, in the lowest arrangement found, stress-free: A changes"], "method": "Plane-wave PAW DFT in VASP 6.6.1 (a patched build, r10), at 0 K and without spin, in a neutral periodic cell, Sr₆K₂Hf₈O₂₃. It has a cutoff of 600 eV, mostly the GW potentials, a correction for Pulay stress, and 8 k-points, moved a quarter of a step off Γ. The learned potential PET-MAD relaxed all 7 distinct arrangements of the added and missing atoms. It then searched for distortions from 188 shaken starts, and PBEsol relaxed its lowest 6 minima and went on from the lowest. The arrangements had two searches, of which the second and longer favoured symmetric ones, and replaced the first only if PBEsol put it 3 meV per formula unit lower. As the cell repeats, its added K atoms form endless rows of sites under 4 Å apart. Each functional relaxed the atoms and the lattice itself, and went on downhill wherever a vibration at Γ was unstable, alone or with a strain, whose stiffness was taken from the learned potential. So only distortions with this cell's period were tried. Force constants are by central differences: along all 114 directions in PBEsol, and along the soft and polar ones (24 in r²SCAN+rVV10 and 27 in the LDA) in the others, with PBEsol's between the rest. Optical permittivities and Born charges are by perturbation theory, which VASP doesn't have for meta-GGAs. So each permittivity that is labelled r²SCAN+rVV10 has that functional's structure and forces, but PBEsol's optical part and Born charges on that structure. For fields of 1 MV/cm, the atoms are relaxed at fixed strain under the field's forces on their zero-field Born charges, with the symmetry that the field leaves. Gaps are on a finer mesh through Γ. A hybrid's is for the r²SCAN+rVV10 structure, as PBEsol's gap there plus the hybrid's change from it on a coarse mesh. The dielectric-dependent hybrid is PBE0 with its share of exact exchange set to 1 over PBEsol's mean optical permittivity there.", "definitions": "Permittivities are relative and at fixed strain, for one domain with classical ions at 0 K, and have no part from moving walls, hopping defects or carriers. a, b and c are the conventional axes of the ideal perovskite structure, as this cell deforms them. Where it shears them, values along a, b and c are along the three perpendicular directions that lie nearest to them. A mean is a third of the trace. A numerical range is for every force constant being 0.1 eV/Å² stiffer or softer, and a permittivity is given as over a value where a direction that carries a dipole is too flat to resolve. The permittivity between two fields is the change in electric displacement over the change in field, each applied to the relaxed cell. An axis's soft mode is the lowest transverse vibration that gives at least a tenth of the ions' permittivity along it, or else the one that gives most. Where several give about a tenth, a slight change in the forces can change which that is. A negative frequency is an imaginary one. A polar distortion is one that allows a polarisation which the ions on their ideal sites wouldn't, and may be only a dopant's off-centring. Shifts are from the nearest ideal sites, less the anions' mean shift. Their polarisation has no part from the electrons, and includes that of the atoms that move around a dopant or vacancy, which isn't ferroelectricity. Space groups hold within 0.012 Å, and coordinations are Hoppe's effective ones. A cell's framework is the bonds of the cations on Hf's sites, up to 1.3 times each one's mean length. The cell counts as its phase while it keeps most of the ideal framework's bonds, gains few others, and keeps roughly its shape, so it may be tilted, distorted, or rebuilt around a dopant.", "known_errors": ["Against measurements, where the first method is judged by marks that were set beforehand. In these checks alone, a cell with any polar distortion counts as having a 1/ε of 0, since none of the measured crystals is ferroelectric.", "1/ε of zirconates, hafnates, scandates and like perovskites at room temperature, in r²SCAN+rVV10, PBEsol and the LDA: 22 values are off by a mean 10%, 13% and 11%, or with signs −2.5%, −8% and −2.3% (mark 20%). That passes.", "1/ε between undoped oxides or their axes, in r²SCAN+rVV10, PBEsol and the LDA: 20 changes are off by 23%, 24% and 26% of their mean size (mark 50%); the sign is right in 20, 20 and 20 of 20 (mark 80%). That passes. Scored again afterwards, with each polar cell's own permittivity: 20 changes are off by 24%, 26% and 26% of their mean size; the sign is right in 20, 19 and 20 of 20.", "1/ε with doping or alloying, in rutile, perovskites and MgO, where Al in rutile has only a sign, in r²SCAN+rVV10, PBEsol and the LDA: 7 changes are off by 132%, 122% and 136% of their mean size (mark 50%); the sign is right in 8, 5 and 7 of 10 (mark 80%). That misses. Scored again afterwards, with each polar cell's own permittivity: 7 changes are off by 62%, 72% and 63% of their mean size; the sign is right in 8, 6 and 7 of 10.", "The permittivity in a field has no check against measurements for such oxides.", "Undoped oxides' soft modes at room temperature, in r²SCAN+rVV10, PBEsol and the LDA: 11 values are off by a mean 17%, 27% and 15%, or with signs −14%, −27% and −9% (mark 15%). That misses.", "Undoped oxides' lattice constants at room temperature, in r²SCAN+rVV10, PBEsol and the LDA: 12 values are off by a mean 0.2%, 0.3% and 1.2%, or with signs −0.2%, −0.3% and −1.2% (mark 0.5%). That passes.", "Undoped oxides' optical permittivity, which for the first method is PBEsol's on its structure, in r²SCAN+rVV10, PBEsol and the LDA: 7 values are off by a mean 15%, 16% and 15%, or with signs 15%, 16% and 15% (mark 10%). That misses.", "Undoped oxides' gaps, mostly optical ones, in HSE06, the dielectric-dependent hybrid, r²SCAN+rVV10, PBEsol and the LDA: 18 values are off by a mean 8%, 6%, 29%, 42% and 40%, or with signs −2.6%, 3.0%, −29%, −42% and −40% (mark 10%); 11 changes are off by 38%, 20%, 38%, 48% and 43% of their mean size (mark 50%); the sign is right in 10, 11, 10, 9 and 10 of 11 (mark 80%). That passes.", "A ferroelectric cell's permittivity is that of one frozen domain. So a dopant or strain that makes it more polar can lower it here, and yet raise it at room temperature, by bringing the Curie point nearer. No such permittivity has a check against measurements.", "A finer k-mesh moved a soft mode's force constant by up to 0.1 eV/Å² in rutile, anatase and SrTiO₃, which is about 3% of a permittivity of 100, and 30% of one of 1,000. Equivalent axes can differ by as much. Four cases were repeated whole on finer meshes, which moved their gaps by under 1%.", "In the first 63 repeats in Quantum ESPRESSO, with other potentials, PBEsol's 1/ε differed by a median 3%. Soft crystals differed more: KTaO₃'s permittivity was about 330 here and 2,500 there, and BaO's 109 and 75.", "A doped cell is one arrangement, and not an average over them. So the arrangement, and the cell's shape, can decide the sign of a change, and of a trend with the share.", "The learned potential slightly favours polar forms. Of the first 135 cells that were searched again from another seed, two ended lower, by 1 and 4 meV per formula unit. "], "static_permittivity_along_a_b_c": {"r²SCAN+rVV10": [24.9, 24.9, 26.2], "PBEsol": [27.5, 27.9, 29.9], "LDA": [25.6, 26.0, 27.5]}, "mean_static_permittivity": {"r²SCAN+rVV10": 25.3, "PBEsol": 28.4, "LDA": 26.4}, "principal_static_permittivities": {"r²SCAN+rVV10": [23.9, 24.9, 27.2], "PBEsol": [26.0, 27.9, 31.3], "LDA": [24.1, 26.0, 29.0]}, "optical_permittivity_along_a_b_c": {"PBEsol on the r²SCAN+rVV10 structure": [4.35, 4.28, 4.31], "PBEsol": [4.36, 4.28, 4.3], "LDA": [4.39, 4.3, 4.33]}, "along c (the most polarisable axis in PBEsol)": {"static_permittivity's_numerical_range": {"r²SCAN+rVV10": [25.2, 27.9], "PBEsol": [28.4, 33.1], "LDA": [26.3, 29.5]}, "permittivity_between_fields_of_±1_MV_per_cm": {"r²SCAN+rVV10": 26.3, "PBEsol": 29.9, "LDA": 27.6}, "polarisation_gained_in_each_field_uC_per_cm2": {"r²SCAN+rVV10": [2.22, 2.26], "PBEsol": [2.52, 2.59], "LDA": [2.32, 2.38]}, "energy_stored_in_each_field_J_per_cm3": {"r²SCAN+rVV10": [1.1, 1.13], "PBEsol": [1.25, 1.3], "LDA": [1.16, 1.2]}}, "soft_mode_along_a_b_c_per_cm": {"r²SCAN+rVV10": [229, 135, 229], "PBEsol": [222, 95, 73], "LDA": [239, 95, 76]}, "its_share_of_the_ions'_permittivity": {"r²SCAN+rVV10": [0.16, 0.13, 0.11], "PBEsol": [0.15, 0.13, 0.1], "LDA": [0.17, 0.14, 0.12]}, "the_cell's_lowest_and_highest_optical_vibration_per_cm": {"PBEsol": [40, 871]}, "gap_eV": {"r²SCAN+rVV10": 3.15, "PBEsol": 2.77, "LDA": 2.81, "HSE06": 4.2, "dielectric-dependent hybrid": 4.77}, "dielectric-dependent_hybrid's_share_of_exact_exchange": 0.232, "space_group": {"r²SCAN+rVV10": "Pm, with a polar distortion", "PBEsol": "Pm, with a polar distortion", "LDA": "Pm, with a polar distortion"}, "a_b_c_A": {"r²SCAN+rVV10": [4.088, 4.092, 4.082], "PBEsol": [4.085, 4.09, 4.08], "LDA": [4.051, 4.05, 4.044]}, "angles_deg": {"r²SCAN+rVV10": [90.0, 89.9, 90.0], "PBEsol": [90.0, 89.9, 90.0], "LDA": [90.0, 89.8, 90.0]}, "volume_per_formula_unit_A3": {"r²SCAN+rVV10": 68.27, "PBEsol": 68.17, "LDA": 66.35}, "mean_polar_shift_of_Hf_along_a_b_c_A": {"r²SCAN+rVV10": [-0.006, 0.0, 0.01], "PBEsol": [-0.007, 0.0, 0.012], "LDA": [-0.008, 0.0, 0.012]}, "polarisation_of_the_ions'_shifts_by_formal_charges_uC_per_cm2": {"r²SCAN+rVV10": 2.3, "PBEsol": 2.7, "LDA": 2.8}, "mean_angle_at_the_anions_that_join_octahedra_deg": {"r²SCAN+rVV10": 162.2, "PBEsol": 161.3, "LDA": 160.2}, "what_explains_them_in_r²SCAN+rVV10": {"by_element": {"Sr": {"mean_bond_A": 2.718, "shortest_bond_A": 2.51, "coordination": 8.9, "largest_shift_A": 0.21, "mean_PBEsol_born_charge_along_a_b_c_e": [2.53, 2.53, 2.41]}, "K": {"mean_bond_A": 2.974, "shortest_bond_A": 2.616, "coordination": 10.8, "largest_shift_A": 0.1, "mean_PBEsol_born_charge_along_a_b_c_e": [1.14, 1.19, 1.24]}, "Hf": {"mean_bond_A": 2.061, "shortest_bond_A": 1.953, "coordination": 5.7, "largest_shift_A": 0.12, "mean_PBEsol_born_charge_along_a_b_c_e": [5.72, 5.29, 5.65]}, "O": {"largest_shift_A": 0.43, "mean_PBEsol_born_charge_along_a_b_c_e": [-2.75, -2.6, -2.7]}}, "framework's_bonds": {"ideal": 46, "lost": 0, "new": 0}, "cations_on_the_sites_beside_each_anion_vacancy": ["Hf Hf"], "valence_edge": {"over_the_mean_potential_at_the_oxygen_cores_eV": 121.81, "elements'_shares": {"O": 0.98}}, "conduction_edge": {"over_the_mean_potential_at_the_oxygen_cores_eV": 124.96, "elements'_shares": {"Hf": 0.62, "O": 0.23, "Sr": 0.12}}}, "changes": {"from": "perovskite SrHfO₃, stress-free", "1000 over the mean static permittivity": {"r²SCAN+rVV10": 3.1, "PBEsol": 1.9, "LDA": 1.9, "methods_agree_on_the_sign": "yes"}, "the permittivity between fields of ±1 MV/cm along the most polarisable axis": {"r²SCAN+rVV10": -1.8, "PBEsol": -1.5, "LDA": -1.6, "methods_agree_on_the_sign": "yes"}, "the gap, in eV": {"r²SCAN+rVV10": -1.63, "PBEsol": -1.41, "LDA": -1.33, "HSE06": -1.66, "dielectric-dependent hybrid": -1.62, "methods_agree_on_the_sign": "yes"}}, "r²SCAN+rVV10_structure": {"cell_A": [[8.176, 0.0, 0.009], [0.0, 8.183, 0.0], [0.008, 0.0, 8.163]], "fractional_positions": {"Sr": "0.9927 0.0000 0.9901; 0.9832 0.0000 0.5048; 0.9853 0.5000 0.5185; 0.5041 0.0000 0.9911; 0.4987 0.0000 0.5071; 0.5226 0.5000 0.5115", "K": "0.9985 0.5000 0.9968; 0.5097 0.5000 0.9917", "Hf": "0.2473 0.2641 0.2525; 0.2514 0.2460 0.7478; 0.2473 0.7359 0.2525; 0.2514 0.7540 0.7478; 0.7496 0.2456 0.2494; 0.7501 0.2503 0.7523; 0.7496 0.7544 0.2494; 0.7501 0.7497 0.7523", "O": "0.2599 0.2281 0.0051; 0.0048 0.2109 0.2385; 0.2361 0.2001 0.4920; 0.0015 0.2149 0.7528; 0.2952 0.0000 0.7609; 0.2599 0.7719 0.0051; 0.0048 0.7891 0.2385; 0.2395 0.5000 0.2875; 0.2361 0.7999 0.4920; 0.0015 0.7851 0.7528; 0.2270 0.5000 0.7164; 0.7391 0.2076 0.0001; 0.4925 0.2230 0.2640; 0.7437 0.0000 0.2987; 0.7673 0.2832 0.4995; 0.5010 0.2759 0.7250; 0.7233 0.0000 0.7162; 0.7391 0.7924 0.0001; 0.4925 0.7770 0.2640; 0.7483 0.5000 0.2348; 0.7673 0.7168 0.4995; 0.5010 0.7241 0.7250; 0.7770 0.5000 0.7660"}}, "run_times": ["a search with the learned potential PET-MAD (39 atoms): 176 s on 16 vCPUs (Intel Xeon).", "a search with the learned potential PET-MAD (39 atoms): 401 s on 32 vCPUs (AMD EPYC).", "PBEsol relaxation in VASP, 9 runs (39 atoms): 313 to 1,225 s each on 32 vCPUs (AMD EPYC).", "PBEsol forces on displaced atoms in VASP, 8 runs (39 atoms): 1,008 to 1,979 s each on 32 vCPUs (AMD EPYC, Intel Xeon).", "r²SCAN+rVV10 relaxation in VASP (39 atoms): 1,368 s on 32 vCPUs (Intel Xeon).", "PBEsol permittivity and Born charges by perturbation theory in VASP, 2 runs (39 atoms): 2,173 to 2,254 s each on 32 vCPUs (Intel Xeon).", "r²SCAN+rVV10 forces on displaced atoms in VASP, 7 runs (39 atoms): 602 to 1,245 s each on 32 vCPUs (AMD EPYC, Intel Xeon).", "r²SCAN+rVV10 relaxation under constant forces in VASP, 2 runs (39 atoms): 1,534 to 1,598 s each on 32 vCPUs (AMD EPYC, Intel Xeon).", "r²SCAN+rVV10 levels on a fine mesh in VASP (39 atoms): 766 s on 32 vCPUs (Intel Xeon).", "PBEsol relaxation under constant forces in VASP, 2 runs (39 atoms): 406 to 619 s each on 32 vCPUs (Intel Xeon).", "PBEsol levels on a fine mesh in VASP, 2 runs (39 atoms): 353 to 514 s each on 32 vCPUs (AMD EPYC).", "LDA relaxation in VASP (39 atoms): 450 s on 32 vCPUs (AMD EPYC).", "LDA forces on displaced atoms in VASP, 5 runs (39 atoms): 170 to 1,473 s each on 32 vCPUs (AMD EPYC, Intel Xeon).", "LDA permittivity and Born charges by perturbation theory in VASP (39 atoms): 5,213 s on 32 vCPUs (Intel Xeon).", "LDA relaxation under constant forces in VASP, 2 runs (39 atoms): 456 to 855 s each on 32 vCPUs (AMD EPYC).", "LDA levels on a fine mesh in VASP (39 atoms): 314 s on 32 vCPUs (Intel Xeon).", "HSE06 single point in VASP (39 atoms): 1,067 s on 32 vCPUs (Intel Xeon).", "dielectric-dependent hybrid single point in VASP (39 atoms): 1,223 s on 32 vCPUs (Intel Xeon)."]}